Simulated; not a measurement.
{"formula": "La8PtSn2", "space_group": "C2/m", "property": "plasma frequency and Fermi velocity", "method": {"name": "r²SCAN", "program": "The DFT code and BoltzTraP2 26.3.1", "known_error": "In our tests on 28 metals, its plasma frequencies missed the measured ones by 13% in the median and were mostly too high, most of all in the magnets Fe and FeSn, at 1.7 and 2.6 times the measured."}, "notes": ["BoltzTraP2 interpolated the bands from 1332 irreducible k-points. The sums over the Fermi surface are at 300 K, without spin–orbit coupling. The plasma frequency is Drude's, unscreened. All electrons are taken to have one mean free path λ, which isn't calculated. Correlations that make electrons heavier are left out."], "structure": {"cell": {"a": 20.34, "b": 5.238, "c": 7.08, "beta": 107.27}, "sites": [["La", "4i", 0.089, 0, 0.4528], ["La", "4i", 0.1495, 0, 0.9904], ["La", "4i", 0.2809, 0, 0.6904], ["La", "4i", 0.4857, 0, 0.2084], ["Pt", "2a", 0, 0, 0], ["Sn", "4i", 0.3236, 0, 0.2658]], "relaxed_in": "r²SCAN", "starting_structure": "a calculated one from the Alexandria database"}, "values": {"plasma_frequency_eV": 2.14, "rms_fermi_velocity_1e5_m_per_s": 2.52, "resistivity_times_mean_free_path_1e-16_ohm_m2": 28.7, "lowest_plasma_frequency_eV": 1.77, "highest_plasma_frequency_eV": 2.4, "resistivity_times_mean_free_path_along_best_axis_1e-16_ohm_m2": 23.3, "resistivity_times_mean_free_path_along_worst_axis_1e-16_ohm_m2": 39.4}, "ground_state": {"method": "r²SCAN", "program": "dft", "energy_above_hull_meV_per_atom": 54, "magnetic_order": "none"}, "notes_on_the_results": {"notes": ["The plasma frequency is 2.40 eV along b, 2.20 at 8° from c and 1.77 at 8° from the normal to the bc plane, with a root mean square of 2.14. On their own k-mesh, these sums have 0.90 states per eV and atom at the Fermi level.", "The resistivity times λ is 23.3 × 10⁻¹⁶ Ω m² along b, 27.7 at 8° from c and 39.4 at 8° from the normal to the bc plane, with a harmonic mean of 28.7."]}, "run_times": {"this_property": ["r²SCAN single point with band energies, 7 runs (11 atoms, 120 k-points): from 16 s (bands at 64 k-points) to 88 s (bands at 1,332 k-points) on 16 vCPUs (Intel Xeon), summing to 7.3 min.", "BoltzTraP2, band interpolation and Boltzmann transport, 4 runs (11 atoms, 8 bands): from 2 s (64 irreducible k-points) to 7 s (1,332 irreducible k-points) on 4 vCPUs (AMD EPYC), summing to 14 s.", "Together these used 2.0 vCPU-hours."]}}